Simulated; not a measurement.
{"fragment": "SiH2Cl", "formula": "SiH2Cl", "covered_by": "Br*, 8 in the cell, or 6.4 a nm²", "face": "tetragonal WSi₂(112)", "about": "Part of a network of reactions for the thermal atomic layer deposition of WSi2 on itself. The slab was cut from the crystal at rev-vdW-DF2's lattice (a = 3.226, c = 7.858 Å), and is 8.4 Å thick, with its lowest 57% of atoms held and Si outermost. In rev-vdW-DF2 it had the lowest surface energy of 19 endings of 9 low-index faces that aren't polar, each in its smallest cell, at chemical potentials midway between those of the film's equilibria with its two neighbouring solids. In rev-vdW-DF2's tests of this slab with Cl, CO and an adatom, a finer k-mesh than the energies' moved an energy of adsorption by up to 0.005 eV (0.3%), a wider cell (where the site was the same) by 0.04 eV (2.4%), and more held layers by 0.09 eV (5.5%), where the percentages are of those energies' mean size. Its outer atoms shift off their symmetric places, in patterns that lie within 0.02 eV a cell of one another. The film is taken to be this form of the crystal, though it may grow in another, or be amorphous.", "method": "Plane-wave PAW DFT in our DFT code. rev-vdW-DF2 made the structures and vibrations, from starts that learned potentials proposed, and r²SCAN+rVV10, optB88-vdW and RPBE are single points on those structures. optB88-vdW is close kin to rev-vdW-DF2, so their agreement shows little. RPBE has no dispersion, so it binds large fragments too weakly, to the slab and to each other. A star marks what is adsorbed. Energies are electronic, with no zero-point energy unless they say so. PET-MAD ran with D3 dispersion. The slab is W24Si60, with its lowest 48 atoms held, in a cell of 1.24 nm² by 25 Å, with a dipole correction. Its k-mesh is 2×2 shifted for structures and 3×3 for energies, which are extrapolated from a Gaussian smearing of 0.2 eV. Each energy had a search for lower electronic states. rev-vdW-DF2's also tested for a magnet, and the other methods have spin only where it found one. In a bond or a structure the slab's atoms are marked (s) and the layer's (l), and z is from the slab's highest atom under the layer alone. Atoms count as bonded within 1.22 times the sum of their covalent radii plus 0.1 Å, and hollows of different stacking aren't told apart. Wavenumbers are with the slab held still, so by the reduced mass the stretch of a bond to one of its atoms is too low, by up to about half where that atom is much the lighter. The layer is held still too, so the stretch of a heavy atom's bond to one of its light atoms can be several times too low. The layer's copies are spectators, and whatever the equation names is added to them. Every structure has that same count, which stay whole on the slab but are arranged anew, and its energy is taken against the layer alone, as its own search arranged it, which needn't be the lowest way. What is added can squeeze the spectators into the rest of a small cell, which can cost more than on a wide face at this coverage. Only a metal atom that is added, bare or in a complex, may bond to spectators, and not if one of its ligands is their like. Any other bond to one counts as another species, and so as another step. Whether such a layer would form, or last at a process's temperature, isn't tested here.", "the_layer_alone_in_rev-vdW-DF2": {"copies_by_their_bonds": {"Br to 1 Si": 6, "Br to 1 Si and 1 W": 2}, "it_rebuilds_the_face": "It moves atoms of the slab by up to about 0.9 Å."}, "known_errors": ["Against 9 binding energies of H, O and small molecules on Ru, Rh and Ir, derived from measurements, the mean absolute error was 0.33 eV (29% of the mean size) in rev-vdW-DF2, 0.49 (43%) in r²SCAN+rVV10, 0.33 (29%) in optB88-vdW and 0.29 (25%) in RPBE. In rev-vdW-DF2, all of them were too strong. RPBE's error is mostly that of NH₃ and two alkanes, which it binds too weakly or not at all. In rev-vdW-DF2, 7 differences between them of over 0.2 eV (0.61 on average) were 25% off, and 100% had the right sign. So rev-vdW-DF2 missed our pass mark (0.2 eV and 25%, with differences under 50% off and 85% right in sign). Trends between faces are barely tested. No measured case had a halogen, a precursor or a large ligand, or was on Mo or a compound.", "That check is of clean faces. Among spectators only two values were checked, water's binding among O on Ru and CO's barrier to burning among O on Rh (with 0.44 of a layer, against the measured 0.5), and the mean absolute error was 0.18 eV (20% of the mean size) in rev-vdW-DF2, 0.33 (37%) in r²SCAN+rVV10, 0.18 (21%) in optB88-vdW and 0.27 (30%) in RPBE. These are too few for a pass.", "A lower arrangement may exist. A fragment that is no step's reactant has seldom had such a start.", "Of 161 random states and tops on covered faces, a search twice as long from another seed found one lower by over 0.1 eV for 29 (18%), by 1.12 eV at most, and only a higher one for 25. It found one for 1 of the 2 that had none.", "In 14 random cases with no spin in the narrower cells, VASP's r²SCAN+rVV10 gave the saddles' heights over their two ends within 0.008 eV of this program's on average (1.0% of their mean size), and 0.04 eV at worst."], "search": "The learned potential PET-MAD relaxed 124 starts, and then 96 changes to the lowest. Some were set aside, as it bonded to a spectator (14 starts); a spectator rose out of contact with the slab (9 starts); it broke up (3 starts); one of the slab's atoms left its site (2 starts). Another learned potential relaxed the lowest again. DFT relaxed 2 of the proposed structures.", "reaction": "SiH4(g) + HCl(g) → SiH2Cl* + 1.5 H2(g)", "its_energy_eV": {"covered": {"rev-vdW-DF2": -0.96, "r²SCAN+rVV10": -1.05, "optB88-vdW": -1.1, "RPBE": 0.22, "range": "1.32 eV, 159% of their mean size (0.14 eV without RPBE)", "signs": "differ, but only by RPBE's"}, "clean": {"rev-vdW-DF2": -1.7, "r²SCAN+rVV10": -1.8, "optB88-vdW": -1.76, "RPBE": -1.2}}, "rise_from_the_clean_face_eV": {"rev-vdW-DF2": 0.74, "r²SCAN+rVV10": 0.75, "optB88-vdW": 0.66, "RPBE": 1.42, "range": "0.76 eV, 85% of their mean size (0.09 eV without RPBE)", "signs": "agree"}, "in_rev-vdW-DF2": {"bonded": "Si to 1 Si", "bonded_on_the_clean_face": "Si to 1 Si", "bonds_to_the_slab_Å": {"Si1–Si(s)": [2.37]}, "own_bonds_Å": {"Si1–H2": 1.49, "Si1–H3": 1.49, "Si1–Cl4": 2.08}, "bader_charge_e": 0.04, "bader_charges_e": {"Si1": 2.04, "H2": -0.63, "H3": -0.63, "Cl4": -0.75}, "work_function_eV": {"the_layer_alone": 5.37, "with_it": 5.21}, "wavenumbers_cm-1": "45 81 96 131 280 460 505 653 748 885 2148 2176", "to_the_nearest_spectators_Å": ["Cl4–Br(l) 3.55", "Cl4–Br(l) 3.56", "Si1–Br(l) 3.68"], "structure_Å": "Si1 0.00 0.00 2.30; H2 -0.21 1.45 2.56; H3 -0.93 -0.82 3.12; Cl4 1.93 -0.52 2.87; Si(s) 0.01 -0.32 -0.05; Br(l) 3.30 -3.73 2.18; Br(l) 2.68 2.89 2.17; Br(l) -2.38 -2.60 1.24"}, "notes_on_the_results": {"doubts": ["SiH2Cl*, with the layer, moves an atom of the slab by about 1.51 Å, so it doesn't simply lie on the face as that was cut."]}, "run_times": ["a search for a fragment's layers with the learned potential PET-MAD (100 atoms): 1,198 s on 16 vCPUs (AMD EPYC).", "anneals by molecular dynamics, and relaxations with a learned potential, and not DFT (92 atoms): 98 s on one shared H100.", "relaxations with a learned potential, and not DFT, 2 runs (92 to 96 atoms): 1 to 2 s each on one shared H100.", "rev-vdW-DF2 relaxation of a slab in our DFT code, 7 runs (92 to 96 atoms): 66 to 101 s each on 16 vCPUs (AMD EPYC, Intel Xeon).", "rev-vdW-DF2 single point on a slab in our DFT code, with a search for lower electronic states, 3 runs (92 to 96 atoms): 27 to 599 s each on 16 vCPUs (AMD EPYC, Intel Xeon).", "a search for a fragment's poses with the learned potential PET-MAD (88 atoms): 281 s on 16 vCPUs (AMD EPYC).", "a search for a fragment's poses among spectators with the learned potential PET-MAD (96 atoms): 888 s on 16 vCPUs (Intel Xeon).", "r²SCAN+rVV10 single point on a slab in our DFT code, with a search for lower electronic states, 2 runs (92 to 96 atoms): 130 to 150 s each on 16 vCPUs (AMD EPYC).", "optB88-vdW single point on a slab in our DFT code, with a search for lower electronic states, 2 runs (92 to 96 atoms): 45 to 140 s each on 16 vCPUs (AMD EPYC, Intel Xeon).", "RPBE single point on a slab in our DFT code, with a search for lower electronic states, 2 runs (92 to 96 atoms): 48 to 114 s each on 16 vCPUs (AMD EPYC, Intel Xeon).", "rev-vdW-DF2 force constants of an adsorbate by finite differences in our DFT code (96 atoms): 310 s on 16 vCPUs (AMD EPYC)."]}